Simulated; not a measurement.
{"formula": "FeCoRh2", "space_group": "P4/mmm", "property": "optical response and colour of a metal", "method": {"name": "r²SCAN", "program": "dft", "known_error": "In our tests on 21 metals, its reflectance near 633 nm missed the measured one by 4 percentage points in the median, but by 19 to 28 in copper, TiN and AuAl₂, and in an earlier test by 38 in VN."}, "notes": ["The spectrum is that of independent particles, without local fields or spin–orbit coupling. The free electrons' damping isn't calculated, but taken as 0.1 eV. The transitions between bands are smeared by 0.1 eV, and their lifetimes, which would smooth peaks and dips, are left out.", "A reflectance is a flat surface's at normal incidence, and the colour is that of its mirror reflection in daylight. They and ε are means over polarisations. The film is free-standing and has that mean ε, and the sunlight is AM1.5G. The sphere is far smaller than the wavelength, and a value for a range is a mean over photon energy. The dip is the lowest clear local minimum from 390 to 750 nm, and its place is only rough.", "These are the figures of the magnetic order that is given, and can change much with that order. The plasma energy and colour can be far off if the moments are false.", "The lowest plasmon is taken as the first energy at which ε₁ rises through zero with an ε₂ under 2, or under 5 if that zero is sharp. The strongest peak of energy loss can lie far higher. Over 8 eV ε₁ often grazes zero, so the plasmon can be many eV wide, and another zero could have counted. Its energy hasn't been tested against measurement.", "The remaining notes are on the crystal's structure and ground state.", "r²SCAN puts the magnetic metals Cr, Fe and Co too low in energy beside many of their compounds, so one that has been made can seem unstable, most of all where that element is among its competing phases.", "r²SCAN can give a metal moments that are too large, or that the real one lacks, and can choose the wrong order."], "caution": "The crystal's structure or ground state is in some doubt; see the notes after the results.", "structure": {"cell": {"a": 4.203, "c": 2.984}, "sites": [["Fe", "1a", 0, 0, 0], ["Co", "1c", 0.5, 0.5, 0], ["Rh", "2e", 0, 0.5, 0.5]], "relaxed_in": "r²SCAN", "starting_structure": "a calculated one from the Open Quantum Materials Database"}, "values": {"unscreened_plasma_energy_of_free_electrons_eV": 5.8, "polarisation_of_plasmon_and_onset": "none, as they are those of the mean ε", "lowest_plasmon_eV": 8.52, "interband_onset_eV": null, "reflectance_percent": {"450 nm": 60, "550 nm": 56, "633 nm": 57, "650 nm": 57}, "permittivity_at_633_nm": {"ε1": -0.14, "ε2": 24}, "dip_in_reflectance": {"wavelength_nm": 550, "reflectance_percent": 56}, "interband_ε2": {"0.5 eV": 30, "0.75 eV": 41, "1 eV": 49, "1.25 eV": 35, "1.5 eV": 26, "2 eV": 23, "3 eV": 22, "5 eV": 5.7}, "plasmonic_quality_−ε1/ε2_at_633_nm": 0.01, "colour_CIELAB": {"L*": 80, "a*": 2, "b*": -3, "C*": 4}, "sunlight_absorbed_by_an_opaque_piece_percent": 37, "daylight_through_a_10_nm_film_percent": 18, "width_of_hyperbolic_range_eV": 0.0, "absorption_of_a_small_sphere_in_water_um2_per_um3": {"400 to 700 nm": 11, "700 to 1350 nm": 4.5}, "mean_interband_ε2_from_800_to_2500_nm": 38}, "ground_state": {"method": "r²SCAN", "program": "dft", "energy_above_hull_meV_per_atom": 14, "magnetic_order": "ferromagnetic"}, "notes_on_the_results": {"notes": ["The free electrons' plasma energy is 5.80 eV (5.8 across c and 5.9 along c). The mean ε₁ first rises through zero at 1.98 eV, but with an ε₂ of 24 that is too damped to count as a plasmon. The lowest zero that is sharp, or has little loss, is the plasmon at 8.52 eV.", "Up to 8 eV, the mean ε₂ of the transitions between bands has a local peak of 50 at 1.0 eV. It is already over 1 at 0.3 eV, the lowest energy that is looked at, so no onset is given. A clear window, in which it stays under 1 just above the plasmon, is looked for only where the plasmon lies under 5 eV.", "The absorption of a small sphere of it in water has no strong, clear peak between 0.5 and 5 eV, but rises to 84 μm² per μm³ by 5 eV. The sphere's plasmon needs ε₁ near −3.5 and a small ε₂.", "From 1.98 eV to 2.46 eV, ε₁ is negative for one polarisation and positive for another, and that is the widest of several such stretches. But to count as hyperbolic it has to be larger in size than ε₂ in both, and no such range is 0.05 eV wide. Within that stretch it comes nearest at 2.24 eV, where ε is 2.0 + 23i across c and −1.0 + 24i along c.", "The remaining notes are on the crystal's structure and ground state.", "The crystal's relaxation moved far from the starting structure.", "The ground state leaves out spin–orbit coupling, which is strong on Rh, and can change or remove the moments, and with them the order and any gap."]}, "run_times": {"this_property": ["r²SCAN single point with independent-particle optics (4 atoms, 3,872 k-points, 1,936-point k-mesh for the optics, 76 bands, k·p interpolation between the k-points, spin-polarised): 2.0 min on 4 vCPUs (AMD EPYC)."]}}